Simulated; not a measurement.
{"formula": "Na3Mn2PuO6", "space_group": "C2/m", "property": "orbital make-up of the electronic states", "method": {"name": "r²SCAN+U (U = 1.7 eV on Mn and 1 eV on Pu), with Löwdin's projections of the states", "program": "dft", "known_error": "We haven't tested it with a U on an f shell, and without a U another choice of orbitals often changes a share by 10 to 60% of itself, and typically moves a centre by 0.1 eV, or by 0.3 for an early metal's d and 0.7 for a metal's p."}, "notes": ["The DFT code projects the states on free atoms' orbitals, made orthogonal by Löwdin's method, and our own script averages over energy, so counts and shares are approximate.", "A shell's centre is the mean energy of the middle 80% of its filled states, over all its element's atoms, and its marks are the means around their 10% and 90% points. Its count includes its share of the bonds, so a formally empty shell has one too.", "What a shell has below the lowest energy that is counted, as in the 2s bands of N, O and F, is left out, so its count can be short.", "Energies are from the valence-band top, and states are counted down to −12 eV. A shell may have gaps between its marks, so its centre is a mean and needn't be a level. Weight in a distant band can pull a mark far out, and the centre too.", "The U lowers the filled states of the shell that it acts on and raises the empty ones, so these figures depend on its size.", "In reality the 5f states of Pu are much changed by spin–orbit coupling and by correlation, which are left out, so their figures are only a rough guide.", "The shares of the highest filled and the lowest empty state are means over any states that are degenerate with them. Those within 0.3 eV can differ, since a flatter band nearby can outweigh that state.", "The rest of the states lies in shells that aren't named, such as most elements' outer s, or in no orbital, as between the atoms. Most metals' empty p shells aren't projected on, so their neighbours' counts and shares take in part of that weight.", "The d shell of Pu is wide enough to take in part of the neighbours' states, so its weight in the filled states can be too high.", "The remaining notes are on the crystal's structure and ground state.", "In our tests on oxides, the gap in r²SCAN with a U missed measured ones by 0.5 eV on average, and was about as often too wide as too narrow.", "r²SCAN+U can choose the wrong magnetic order, or give one to a crystal that really has none."], "caution": "The crystal's structure or ground state is in some doubt; see the notes after the results.", "values": {"filled_shells": {"Mn 3d": {"electrons_per_atom": 5.2, "centre_eV": -2.6, "lower_mark_eV": -4.6, "upper_mark_eV": -0.3}, "Pu 6d": {"electrons_per_atom": 1.7, "centre_eV": -4.48, "lower_mark_eV": -5.4, "upper_mark_eV": -3.1}, "Pu 5f": {"electrons_per_atom": 4.7, "centre_eV": -2.42, "lower_mark_eV": -4.0, "upper_mark_eV": -1.2}, "O 2p": {"electrons_per_atom": 5.0, "centre_eV": -3.26, "lower_mark_eV": -4.8, "upper_mark_eV": -1.3}}, "shares_within_0.3_eV_of_the_valence_band_top_percent": {"O 2p": 50, "Mn 3d": 46, "Pu 5f": 1, "Pu 6d": 1, "the rest": 3}, "shares_within_0.3_eV_of_the_conduction_band_bottom_percent": {"Pu 5f": 98, "Mn 3d": 1, "O 2p": 1, "the rest": 1}, "shares_of_the_highest_filled_state_percent": {"O 2p": 53, "Mn 3d": 45, "Pu 5f": 1, "the rest": 1}, "shares_of_the_lowest_empty_state_percent": {"Pu 5f": 96, "Mn 3d": 2, "O 2p": 1, "the rest": 1}}, "structure": {"cell": {"a": 5.589, "b": 9.693, "c": 5.764, "beta": 108.66}, "sites": [["Na", "2a", 0, 0, 0], ["Na", "4g", 0, 0.3247, 0], ["Mn", "4h", 0, 0.1665, 0.5], ["Pu", "2d", 0, 0.5, 0.5], ["O", "4i", 0.2496, 0, 0.7155], ["O", "8j", 0.2335, 0.3384, 0.7161]], "relaxed_in": "r²SCAN+U (U = 1.7 eV on Mn and 1 eV on Pu)", "starting_structure": "a calculated one from the Alexandria database"}, "ground_state": {"method": "r²SCAN+U", "program": "dft", "energy_above_hull_meV_per_atom": 52, "magnetic_order": "antiferromagnetic", "kind_of_order_is_decided_in_this_method": false}, "notes_on_the_results": {"notes": ["The remaining notes are on the crystal's structure and ground state.", "The ground state's moments on plutonium are the spins alone, without the orbital moments that spin–orbit coupling brings. The real moments on plutonium, and their order, may be quite different, or they may vanish.", "The magnetic order is undecided, since the lowest states are too close to rank with confidence.", "The electrons with a U may settle in several states, and this is the lowest that a search found in this cell."]}, "run_times": {"this_property": ["r²SCAN+U single point with density of states (24 atoms, 108 k-points, 720-point k-mesh for the density of states, spin-polarised): 57 s on 16 vCPUs (AMD EPYC)."]}}